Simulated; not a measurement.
{"formula": "La2PdSb2", "space_group": "P6_3mc", "property": "electron–phonon coupling and superconductivity", "method": {"name": "An attempt at harmonic phonons and their coupling to the electrons by linear response in PBEsol, with spin–orbit coupling, and then at the isotropic Eliashberg equations, with an assumed μ* of 0.13, the conventional value (arXiv:cond-mat/9604124), which we take at the phonons' root mean square energy", "program": "dft"}, "notes": ["The second relaxation and the linear response have no dispersion forces.", "The second relaxation has no spin–orbit coupling.", "It's in PBEsol since we don't run r²SCAN's linear response with spin–orbit coupling."], "caution": "Some of these results are doubtful; see the notes after them.", "structure": {"cell": {"a": 4.62, "c": 15.713}, "sites": [["La", "2b", "1/3", "2/3", 0], ["La", "2b", "1/3", "2/3", 0.2598], ["Pd", "2a", 0, 0, 0.1252], ["Sb", "2a", 0, 0, 0.3805], ["Sb", "2b", "1/3", "2/3", 0.632]], "relaxed_in": "r²SCAN+rVV10", "starting_structure": "a calculated one, made by putting other elements into a structure from the Materials Project or the Crystallography Open Database and relaxing it with the learned potential PET-OMat"}, "values": {"electron_phonon_coupling_lambda": null, "superconducting_temperature_K": null}, "ground_state": {"method": "r²SCAN+rVV10", "program": "dft", "energy_above_hull_meV_per_atom": 1, "magnetic_order": "none"}, "notes_on_the_results": {"notes": ["No value is given. It is a semimetal or a poor metal, with a plasma energy of 0.7 eV in PBEsol, whose few carriers depend too much on the functional and the mesh.", "The run's numbers follow all the same. They may be far off.", "The DFT code relaxed the crystal again in PBEsol, where its volume is 3.2% smaller and its atoms move by up to 0.16 Å. Linear response gave its harmonic phonons and their coupling to the electrons, with spin–orbit coupling, on a mesh that stands for a supercell 14 Å wide. The electrons' smearing of 0.4 eV, with which the phonons were calculated, can hide a weak charge-density wave. For the sums over the Fermi surface, the phonons and their coupling were interpolated onto a much denser mesh.", "Coupling: λ = 0.26, with 0.12 states per eV per atom at PBEsol's Fermi level. The phonons that couple have a logarithmic mean of 4.4 meV and a root mean square of 7.9 meV, so λ⟨ω²⟩ = 16 meV². That product goes inversely as the mass of the atoms that move, so it weighs light atoms most, and compares the strength of scattering only between crystals of like masses. The highest phonon is 24.0 meV.", "Phonons under 3.0 meV give half of λ. Phonons this soft may be real, or too soft. In our test, r²SCAN gave Cd such phonons, and over twice its measured λ. By wavevector, the 7% of the zone that couples most strongly gives half. The three lowest of the 30 branches give 68%. By the atoms that move, La gives 0.07, Pd gives 0.12 and Sb gives 0.06.", "Transition: the isotropic Eliashberg equations give none down to 0.1 K with an assumed repulsion of μ* = 0.13, or even 0.10.", "The coupling makes the electrons 1 + λ = 1.26 times as heavy, and with that their heat capacity over the temperature is γ = 1.72 mJ/(mol K²) per formula unit. The bands alone give a plasma energy of E = 0.7 eV and a Fermi speed of v = 0.22 × 10⁶ m/s, in the mean over directions. With no isotropic transition, no gap, penetration depth or coherence length is given.", "With an eighth of the points on the mesh for the Fermi surface, λ comes out 4% lower. The density of states on the mesh for the Fermi surface is 10% above the converged one, so λ is probably about as much too high. The figure that is given for the states at the Fermi level is the converged one, and not the mesh's. The phonons' own mesh wasn't refined. The phonons were calculated directly at none of the wavevectors that would double the primitive cell, so an instability there could be missed.", "The remaining notes are on the crystal's structure and ground state.", "The ground state's bands, in r²SCAN+rVV10, touch or overlap only slightly, and that functional can close a real gap."], "on_the_method": {"known_error": "In our tests on 11 heavy superconductors it gave 0.4 to 3.4 times the measured transition temperatures, and typically 0.8 times. Those runs had passed the checks that this one failed."}}, "run_times": {"this_property": ["PBEsol single point, 2 runs (10 atoms): 18 s (50 k-points) and 36 s (484 k-points) on 4 vCPUs (Intel Xeon).", "PBEsol relaxation (10 atoms, 192 k-points, 8 steps): 41 s on 4 vCPUs (Intel Xeon).", "PBEsol+SOC DFPT electron–phonon coupling with its ground state, Boltzmann resistivity and Eliashberg equations (10 atoms, 72 k-points, 9-point q-mesh, 1,944-point fine k- and q-mesh): 96 min on 60 vCPUs (Intel Xeon).", "Together these used 96 vCPU-hours."]}}